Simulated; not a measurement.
{"formula": "Cu5Mn2O2(PO4)4", "space_group": "C2", "property": "altermagnetism and spin splitting", "method": {"name": "r²SCAN+U (U = 3 eV on Cu and 1.7 eV on Mn)", "program": "dft", "known_error": "Its classing of a given order agreed with a second analysis for all 137 antiferromagnets in our tests, so it is as sure as the calculated order and structure."}, "notes": ["The remaining notes are on the crystal's structure and ground state.", "In our tests on ten oxides and oxychlorides of divalent Cu, the gap in r²SCAN with a U missed measured ones by 0.4 eV on average, and was from 1.0 too narrow to 0.4 too wide.", "r²SCAN+U can choose the wrong magnetic order, or give one to a crystal that really has none.", "Where Cu is beyond divalent, the gap and the moments can be false: r²SCAN with a U gave both to LaCuO₃, whose films are paramagnetic metals (Wang et al., arXiv:2504.07369, 2025)."], "caution": "The crystal's structure or ground state is in some doubt; see the notes after the results.", "structure": {"cell": {"a": 12.81, "b": 6.713, "c": 8.181, "beta": 111.75}, "sites": [["Cu", "2a", 0, 0, 0], ["Cu", "4c", 0.1227, 0.6798, 0.7601], ["Cu", "4c", 0.1253, 0.1632, 0.7619], ["Mn", "4c", 0.104, 0.425, 0.4591], ["P", "4c", 0.1284, 0.9293, 0.4163], ["P", "4c", 0.1599, 0.4202, 0.0886], ["O", "4c", 0.0277, 0.9392, 0.2374], ["O", "4c", 0.0601, 0.4227, 0.6599], ["O", "4c", 0.1141, 0.7423, 0.5149], ["O", "4c", 0.1166, 0.2223, 0.9876], ["O", "4c", 0.117, 0.609, 0.9828], ["O", "4c", 0.1199, 0.1118, 0.5248], ["O", "4c", 0.1289, 0.4169, 0.2497], ["O", "4c", 0.2092, 0.9179, 0.8555], ["O", "4c", 0.2374, 0.9287, 0.3812]], "relaxed_in": "r²SCAN+U (U = 3 eV on Cu and 1.7 eV on Mn)", "starting_structure": "a guess, made by putting other elements into another crystal's structure, and relaxing or resizing it with learned potentials"}, "values": {"is_altermagnet": false, "largest_spin_moment_within_a_sphere_μB": 3.29}, "ground_state": {"method": "r²SCAN+U", "program": "dft", "energy_above_hull_meV_per_atom": 2, "magnetic_order": "antiferromagnetic"}, "notes_on_the_results": {"notes": ["In the calculated order, spins are opposed in all of the Cu2–Mn pairs at 2.93 Å and in all of the Cu3–Mn pairs at 2.97 Å. An element's sites are numbered as they come in the structure. The real crystal's pattern can be another.", "It isn't an altermagnet, since a translation takes one spin's atoms to the other's, which makes the two spins' bands the same at every k-point. None of the orders that were searched is one.", "The remaining notes are on the crystal's structure and ground state.", "The crystal's relaxation began in space group C2/m with 29 atoms in the primitive cell, and didn't keep that symmetry.", "In rougher runs, whose k-points may differ, another magnetic order lies only 1.8 meV per Cu or Mn atom above the one that is given, and has a gap in r²SCAN+U that is about 0.4 eV narrower."]}}